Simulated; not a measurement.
{"material": "amorphous La₀.₈Si₀.₂O₁.₆ on 4H-SiC", "family": "amorphous insulators on GaN and silicon carbide", "design": {"channel": "4H-SiC", "host": "La", "guest": "Si", "share": 0.2, "nitrogen": 0}, "what": "one periodic stack of amorphous La₀.₈Si₀.₂O₁.₆ and 4H-SiC(0001), with two interfaces", "formula": "La28C120H24O68Si127", "method": "Quenched from the melt with the learned potential PET-MAD, and partly relaxed in r²SCAN with the channel's inner planes held. The barriers use this stack's line-up, HSE06 edges for the channel, and dielectric-dependent PBE0 edges for the vibrating glass. The channel is two mirrored halves, whose backs are capped with hydrogen and face each other across a gap.", "check_against_measurements": {"summary": "Barriers for holes were compared with 18 photoemission values from three groups, mostly of simple oxides on GaN. A change of insulator within one group's values was 0.63 eV off, against 1.03 eV for predicting no change, but among the metal oxides alone it was hardly better than predicting no change. Barriers for electrons failed the same check (1.6 eV off, no better than no change), and oxynitrides, the interface's own dipole and the other properties are unchecked.", "properties": {"barrier for holes": {"bar": "missed, with an error in a change of 0.63 eV, where 0.5 was allowed and predicting no change gives 1.03", "least_change_taken_as_resolved": "0.65 eV"}}, "failed": {"barrier for electrons": "an error in a change of 1.63 eV, against a bar of 0.50 and 1.60 for predicting no change"}}, "known_limit": "Against 12 measured cases on GaN and SiC, ten of this method's conduction edges were within about 0.8 eV, as often high as low. MgO's was about 3 eV too low, and that of an oxide of Al and Ti 1.5 eV too high. So a change in the barrier for electrons between insulators was no better than predicting none.", "caveats": ["By our own rule, a cell is partly crystallised if its cations' strongest Bragg peak is over half a perfect crystal's. Glassy ones have 0.15 to 0.4 of it, and some lie between.", "The hybrid's gaps of these glasses can miss those of real films by about 2 eV either way. Silica's is 9.9 eV against a measured 8.9 (Afanas'ev and Stesmans, 2000), and MgO's barriers on GaN are 2.3 eV for holes and 0.1 for electrons, against a measured 1.2 and 2.8 (Supardan and colleagues, 2019)."], "quench_ps": 13.8, "partly_crystallised": false, "strongest_bragg_peak_of_the_cations": 0.343, "barriers_ev": {"electrons": 1.168, "holes": 1.527}, "r2scan_gap_at_one_k_point_ev": 2.161, "largest_force_left_ev_angstrom": 0.143, "structure_from_learned_potential": {"lattice_angstrom": [[9.228, 5.328, 0.0], [-9.228, 5.328, 0.0], [0.0, 0.0, 45.706]], "sites_fractional": [["Si", 0.9942, 0.4974, 0.5956], ["Si", 0.1631, 0.8323, 0.6022], ["Si", 0.9999, 0.0022, 0.6018], ["Si", 0.1652, 0.3419, 0.5988], ["Si", 0.3336, 0.6684, 0.6014], ["Si", 0.3316, 0.1669, 0.6025], ["Si", 0.4979, 0.5004, 0.6014], ["Si", 0.6647, 0.8324, 0.6015], ["Si", 0.5009, 0.0013, 0.6016], ["Si", 0.6639, 0.331, 0.5954], ["Si", 0.8293, 0.6642, 0.6011], ["Si", 0.8325, 0.1661, 0.5957], ["C", 0.165, 0.6663, 0.5871], ["C", 0.3315, 0.9995, 0.5881], ["C", 0.1663, 0.1699, 0.5876], ["C", 0.3354, 0.5042, 0.5862], ["C", 0.4995, 0.8343, 0.5872], ["C", 0.4964, 0.3328, 0.5868], ["C", 0.6646, 0.6663, 0.5871], ["C", 0.8323, 0.998, 0.5867], ["C", 0.6639, 0.1637, 0.5842], ["C", 0.8298, 0.5012, 0.5842], ["C", 0.9977, 0.8333, 0.5877], ["C", 0.9974, 0.3333, 0.5835], ["Si", 0.1671, 0.6674, 0.5448], ["Si", 0.3327, 0.9999, 0.5456], ["Si", 0.1668, 0.1668, 0.5453], ["Si", 0.3344, 0.5013, 0.5448], ["Si", 0.4998, 0.8333, 0.5452], ["Si", 0.4983, 0.3331, 0.5447], ["Si", 0.6661, 0.6667, 0.5452], ["Si", 0.8331, 0.9988, 0.5446], ["Si", 0.6654, 0.1653, 0.5435], ["Si", 0.8327, 0.501, 0.5434], ["Si", 0.9997, 0.8336, 0.5454], ["Si", 0.9999, 0.3333, 0.543], ["C", 0.1667, 0.5, 0.5308], ["C", 0.3333, 0.8333, 0.5308], ["C", 0.1667, 1.0, 0.5308], ["C", 0.3333, 0.3333, 0.5308], ["C", 0.5, 0.6667, 0.5308], ["C", 0.5, 0.1667, 0.5308], ["C", 0.6667, 0.5, 0.5308], ["C", 0.8333, 0.8333, 0.5308], ["C", 0.6667, 1.0, 0.5308], ["C", 0.8333, 0.3333, 0.5308], ["C", 0.0, 0.6667, 0.5308], ["C", 0.0, 0.1667, 0.5308], ["Si", 0.1667, 0.5, 0.4894], ["Si", 0.3333, 0.8333, 0.4894], ["Si", 0.1667, 1.0, 0.4894], ["Si", 0.3333, 0.3333, 0.4894], ["Si", 0.5, 0.6667, 0.4894], ["Si", 0.5, 0.1667, 0.4894], ["Si", 0.6667, 0.5, 0.4894], ["Si", 0.8333, 0.8333, 0.4894], ["Si", 0.6667, 1.0, 0.4894], ["Si", 0.8333, 0.3333, 0.4894], ["Si", 0.0, 0.6667, 0.4894], ["Si", 0.0, 0.1667, 0.4894], ["C", 0.1667, 0.6667, 0.4756], ["C", 0.3333, 0.0, 0.4756], ["C", 0.1667, 0.1667, 0.4756], ["C", 0.3333, 0.5, 0.4756], ["C", 0.5, 0.8333, 0.4756], ["C", 0.5, 0.3333, 0.4756], ["C", 0.6667, 0.6667, 0.4756], ["C", 0.8333, 0.0, 0.4756], ["C", 0.6667, 0.1667, 0.4756], ["C", 0.8333, 0.5, 0.4756], ["C", 0.0, 0.8333, 0.4756], ["C", 0.0, 0.3333, 0.4756], ["Si", 0.1667, 0.6667, 0.4343], ["Si", 0.3333, 0.0, 0.4343], ["Si", 0.1667, 0.1667, 0.4343], ["Si", 0.3333, 0.5, 0.4343], ["Si", 0.5, 0.8333, 0.4343], ["Si", 0.5, 0.3333, 0.4343], ["Si", 0.6667, 0.6667, 0.4343], ["Si", 0.8333, 0.0, 0.4343], ["Si", 0.6667, 0.1667, 0.4343], ["Si", 0.8333, 0.5, 0.4343], ["Si", 0.0, 0.8333, 0.4343], ["Si", 0.0, 0.3333, 0.4343], ["C", 1.0, 0.5, 0.4207], ["C", 0.1667, 0.8333, 0.4207], ["C", 0.0, 0.0, 0.4207], ["C", 0.1667, 0.3333, 0.4207], ["C", 0.3333, 0.6667, 0.4207], ["C", 0.3333, 0.1667, 0.4207], ["C", 0.5, 0.5, 0.4207], ["C", 0.6667, 0.8333, 0.4207], ["C", 0.5, 1.0, 0.4207], ["C", 0.6667, 0.3333, 0.4207], ["C", 0.8333, 0.6667, 0.4207], ["C", 0.8333, 0.1667, 0.4207], ["Si", 1.0, 0.5, 0.3792], ["Si", 0.1667, 0.8333, 0.3792], ["Si", 0.0, 0.0, 0.3792], ["Si", 0.1667, 0.3333, 0.3792], ["Si", 0.3333, 0.6667, 0.3792], ["Si", 0.3333, 0.1667, 0.3792], ["Si", 0.5, 0.5, 0.3792], ["Si", 0.6667, 0.8333, 0.3792], ["Si", 0.5, 1.0, 0.3792], ["Si", 0.6667, 0.3333, 0.3792], ["Si", 0.8333, 0.6667, 0.3792], ["Si", 0.8333, 0.1667, 0.3792], ["C", 0.1667, 0.6667, 0.3654], ["C", 0.3333, 0.0, 0.3654], ["C", 0.1667, 0.1667, 0.3654], ["C", 0.3333, 0.5, 0.3654], ["C", 0.5, 0.8333, 0.3654], ["C", 0.5, 0.3333, 0.3654], ["C", 0.6667, 0.6667, 0.3654], ["C", 0.8333, 0.0, 0.3654], ["C", 0.6667, 0.1667, 0.3654], ["C", 0.8333, 0.5, 0.3654], ["C", 0.0, 0.8333, 0.3654], ["C", 0.0, 0.3333, 0.3654], ["H", 0.1667, 0.6667, 0.342], ["H", 0.3333, 0.0, 0.342], ["H", 0.1667, 0.1667, 0.342], ["H", 0.3333, 0.5, 0.342], ["H", 0.5, 0.8333, 0.342], ["H", 0.5, 0.3333, 0.342], ["H", 0.6667, 0.6667, 0.342], ["H", 0.8333, 0.0, 0.342], ["H", 0.6667, 0.1667, 0.342], ["H", 0.8333, 0.5, 0.342], ["H", 0.0, 0.8333, 0.342], ["H", 0.0, 0.3333, 0.342], ["Si", 0.9984, 0.5004, 0.0005], ["Si", 0.1699, 0.8341, 0.9969], ["Si", 0.0031, 0.0024, 0.0019], ["Si", 0.1679, 0.3328, 0.0021], ["Si", 0.3341, 0.6673, 0.998], ["Si", 0.3328, 0.1654, 0.002], ["Si", 0.4973, 0.498, 0.9991], ["Si", 0.6672, 0.827, 0.9976], ["Si", 0.5045, 0.0024, 0.0008], ["Si", 0.6659, 0.3346, 0.0043], ["Si", 0.8365, 0.6725, 0.0003], ["Si", 0.8319, 0.1684, 0.0013], ["C", 0.1663, 0.6663, 0.0122], ["C", 0.3342, 0.9991, 0.0134], ["C", 0.1676, 0.1673, 0.0157], ["C", 0.3332, 0.501, 0.0134], ["C", 0.5028, 0.8319, 0.0124], ["C", 0.4983, 0.3332, 0.0143], ["C", 0.6659, 0.6643, 0.0132], ["C", 0.8315, 0.999, 0.0121], ["C", 0.6691, 0.1688, 0.0156], ["C", 0.835, 0.5042, 0.0143], ["C", 0.0041, 0.8359, 0.0134], ["C", 0.0003, 0.334, 0.0137], ["Si", 0.1668, 0.6669, 0.0544], ["Si", 0.3328, 0.9992, 0.0549], ["Si", 0.167, 0.1666, 0.0562], ["Si", 0.3336, 0.5008, 0.055], ["Si", 0.5005, 0.8324, 0.0544], ["Si", 0.4993, 0.3334, 0.0557], ["Si", 0.6661, 0.6664, 0.0548], ["Si", 0.8321, 0.9993, 0.0549], ["Si", 0.667, 0.1665, 0.0562], ["Si", 0.8343, 0.5016, 0.0557], ["Si", 0.0013, 0.8338, 0.055], ["Si", 0.0002, 0.3338, 0.0555], ["C", 0.1667, 0.5, 0.0687], ["C", 0.3333, 0.8333, 0.0687], ["C", 0.1667, 1.0, 0.0687], ["C", 0.3333, 0.3333, 0.0687], ["C", 0.5, 0.6667, 0.0687], ["C", 0.5, 0.1667, 0.0687], ["C", 0.6667, 0.5, 0.0687], ["C", 0.8333, 0.8333, 0.0687], ["C", 0.6667, 1.0, 0.0687], ["C", 0.8333, 0.3333, 0.0687], ["C", 0.0, 0.6667, 0.0687], ["C", 0.0, 0.1667, 0.0687], ["Si", 0.1667, 0.5, 0.1102], ["Si", 0.3333, 0.8333, 0.1102], ["Si", 0.1667, 1.0, 0.1102], ["Si", 0.3333, 0.3333, 0.1102], ["Si", 0.5, 0.6667, 0.1102], ["Si", 0.5, 0.1667, 0.1102], ["Si", 0.6667, 0.5, 0.1102], ["Si", 0.8333, 0.8333, 0.1102], ["Si", 0.6667, 1.0, 0.1102], ["Si", 0.8333, 0.3333, 0.1102], ["Si", 0.0, 0.6667, 0.1102], ["Si", 0.0, 0.1667, 0.1102], ["C", 0.1667, 0.6667, 0.124], ["C", 0.3333, 0.0, 0.124], ["C", 0.1667, 0.1667, 0.124], ["C", 0.3333, 0.5, 0.124], ["C", 0.5, 0.8333, 0.124], ["C", 0.5, 0.3333, 0.124], ["C", 0.6667, 0.6667, 0.124], ["C", 0.8333, 0.0, 0.124], ["C", 0.6667, 0.1667, 0.124], ["C", 0.8333, 0.5, 0.124], ["C", 0.0, 0.8333, 0.124], ["C", 0.0, 0.3333, 0.124], ["Si", 0.1667, 0.6667, 0.1653], ["Si", 0.3333, 0.0, 0.1653], ["Si", 0.1667, 0.1667, 0.1653], ["Si", 0.3333, 0.5, 0.1653], ["Si", 0.5, 0.8333, 0.1653], ["Si", 0.5, 0.3333, 0.1653], ["Si", 0.6667, 0.6667, 0.1653], ["Si", 0.8333, 0.0, 0.1653], ["Si", 0.6667, 0.1667, 0.1653], ["Si", 0.8333, 0.5, 0.1653], ["Si", 0.0, 0.8333, 0.1653], ["Si", 0.0, 0.3333, 0.1653], ["C", 1.0, 0.5, 0.1789], ["C", 0.1667, 0.8333, 0.1789], ["C", 0.0, 0.0, 0.1789], ["C", 0.1667, 0.3333, 0.1789], ["C", 0.3333, 0.6667, 0.1789], ["C", 0.3333, 0.1667, 0.1789], ["C", 0.5, 0.5, 0.1789], ["C", 0.6667, 0.8333, 0.1789], ["C", 0.5, 1.0, 0.1789], ["C", 0.6667, 0.3333, 0.1789], ["C", 0.8333, 0.6667, 0.1789], ["C", 0.8333, 0.1667, 0.1789], ["Si", 1.0, 0.5, 0.2204], ["Si", 0.1667, 0.8333, 0.2204], ["Si", 0.0, 0.0, 0.2204], ["Si", 0.1667, 0.3333, 0.2204], ["Si", 0.3333, 0.6667, 0.2204], ["Si", 0.3333, 0.1667, 0.2204], ["Si", 0.5, 0.5, 0.2204], ["Si", 0.6667, 0.8333, 0.2204], ["Si", 0.5, 1.0, 0.2204], ["Si", 0.6667, 0.3333, 0.2204], ["Si", 0.8333, 0.6667, 0.2204], ["Si", 0.8333, 0.1667, 0.2204], ["C", 0.1667, 0.6667, 0.2341], ["C", 0.3333, 0.0, 0.2341], ["C", 0.1667, 0.1667, 0.2341], ["C", 0.3333, 0.5, 0.2341], ["C", 0.5, 0.8333, 0.2341], ["C", 0.5, 0.3333, 0.2341], ["C", 0.6667, 0.6667, 0.2341], ["C", 0.8333, 0.0, 0.2341], ["C", 0.6667, 0.1667, 0.2341], ["C", 0.8333, 0.5, 0.2341], ["C", 0.0, 0.8333, 0.2341], ["C", 0.0, 0.3333, 0.2341], ["H", 0.1667, 0.6667, 0.2576], ["H", 0.3333, 0.0, 0.2576], ["H", 0.1667, 0.1667, 0.2576], ["H", 0.3333, 0.5, 0.2576], ["H", 0.5, 0.8333, 0.2576], ["H", 0.5, 0.3333, 0.2576], ["H", 0.6667, 0.6667, 0.2576], ["H", 0.8333, 0.0, 0.2576], ["H", 0.6667, 0.1667, 0.2576], ["H", 0.8333, 0.5, 0.2576], ["H", 0.0, 0.8333, 0.2576], ["H", 0.0, 0.3333, 0.2576], ["La", 0.1716, 0.3697, 0.7927], ["O", 0.9996, 0.0072, 0.6378], ["O", 0.7164, 0.6158, 0.9165], ["La", 0.3713, 0.2452, 0.7369], ["O", 0.0198, 0.9795, 0.8442], ["La", 0.7648, 0.3172, 0.7346], ["O", 0.1651, 0.1767, 0.918], ["O", 0.1781, 0.8329, 0.9618], ["O", 0.9858, 0.4898, 0.8603], ["O", 0.2707, 0.6131, 0.7504], ["O", 0.6759, 0.3357, 0.9681], ["O", 0.9535, 0.3528, 0.7961], ["Si", 0.8106, 0.33, 0.9524], ["O", 0.4279, 0.1259, 0.9088], ["La", 0.6241, 0.4247, 0.6733], ["O", 0.4007, 0.637, 0.8208], ["O", 0.4736, 0.866, 0.6959], ["O", 0.5859, 0.7424, 0.7746], ["O", 0.6811, 0.323, 0.6315], ["O", 0.7304, 0.0849, 0.7497], ["O", 0.2537, 0.5066, 0.6944], ["La", 0.0783, 0.7135, 0.7468], ["O", 0.8068, 0.3201, 0.6788], ["O", 0.3345, 0.6665, 0.9626], ["O", 0.3007, 0.9433, 0.764], ["O", 0.8287, 0.1932, 0.9643], ["La", 0.5984, 0.1538, 0.8723], ["La", 0.2286, 0.7181, 0.8442], ["La", 0.9369, 0.0572, 0.7355], ["O", 0.3334, 0.6737, 0.6375], ["La", 0.7957, 0.1034, 0.8092], ["O", 0.4965, 0.4991, 0.6376], ["La", 0.8446, 0.4856, 0.8123], ["O", 0.962, 0.4711, 0.6321], ["O", 0.7021, 0.5501, 0.845], ["La", 0.3488, 0.0023, 0.6745], ["O", 0.2896, 0.2217, 0.7905], ["La", 0.1589, 0.2267, 0.6679], ["O", 0.7439, 0.8334, 0.7031], ["La", 0.8253, 0.7781, 0.8652], ["O", 0.161, 0.3824, 0.8487], ["O", 0.5174, 0.0139, 0.6373], ["La", 0.7086, 0.6515, 0.7413], ["O", 0.0216, 0.0269, 0.9659], ["La", 0.3886, 0.897, 0.9284], ["O", 0.1926, 0.0852, 0.7034], ["La", 0.4528, 0.4523, 0.8459], ["La", 0.0008, 0.6019, 0.9096], ["O", 0.4175, 0.2281, 0.8497], ["O", 0.0445, 0.3646, 0.9029], ["O", 0.3333, 0.1699, 0.6387], ["O", 0.5244, 0.0186, 0.9663], ["La", 0.217, 0.0514, 0.8766], ["La", 0.2799, 0.4971, 0.9235], ["O", 0.8396, 0.5409, 0.7627], ["La", 0.0855, 0.9644, 0.7971], ["O", 0.8349, 0.1862, 0.6323], ["O", 0.9642, 0.4736, 0.9637], ["La", 0.9408, 0.8147, 0.6738], ["La", 0.8565, 0.0975, 0.9139], ["O", 0.0302, 0.4802, 0.7225], ["O", 0.6856, 0.8115, 0.9613], ["O", 0.3148, 0.1726, 0.9656], ["O", 0.487, 0.4868, 0.9637], ["O", 0.9912, 0.1141, 0.7862], ["O", 0.5223, 0.9156, 0.8024], ["O", 0.5248, 0.209, 0.7032], ["Si", 0.0188, 0.3564, 0.8668], ["O", 0.6854, 0.8333, 0.8296], ["O", 0.4284, 0.4572, 0.8945], ["O", 0.1547, 0.3696, 0.6332], ["O", 0.2419, 0.6732, 0.9006], ["O", 0.5045, 0.4811, 0.7108], ["O", 0.1361, 0.7858, 0.6974], ["Si", 0.5478, 0.7755, 0.8073], ["O", 0.8216, 0.6472, 0.637], ["Si", 0.1668, 0.1636, 0.9522], ["O", 0.5714, 0.2759, 0.7652], ["La", 0.4797, 0.8787, 0.7477], ["O", 0.952, 0.8523, 0.7539], ["O", 0.8736, 0.1949, 0.8631], ["La", 0.4904, 0.6599, 0.6739], ["O", 0.6749, 0.2274, 0.8242], ["O", 0.1639, 0.3095, 0.9657], ["O", 0.8137, 0.5945, 0.7014], ["La", 0.1281, 0.6068, 0.6688], ["La", 0.5334, 0.3659, 0.9263], ["O", 0.361, 0.9527, 0.8552], ["Si", 0.8239, 0.3234, 0.6446], ["O", 0.6244, 0.9964, 0.9028], ["La", 0.7104, 0.0155, 0.673], ["O", 0.7771, 0.3325, 0.9186], ["O", 0.8468, 0.692, 0.9644], ["O", 0.8621, 0.8844, 0.917], ["O", 0.6661, 0.8334, 0.6376], ["O", 0.0508, 0.7884, 0.8824], ["La", 0.4479, 0.1212, 0.803], ["O", 0.1646, 0.329, 0.7401], ["Si", 0.7729, 0.7499, 0.9396], ["Si", 0.1823, 0.4802, 0.7271], ["O", 0.9412, 0.1462, 0.6909], ["O", 0.0684, 0.7237, 0.8101], ["O", 0.1561, 0.8225, 0.6383]]}, "structure_after_r2scan": {"lattice_angstrom": [[9.228, 5.328, 0.0], [-9.228, 5.328, 0.0], [0.0, 0.0, 45.706]], "sites_fractional": [["Si", 0.9952, 0.4967, 0.5954], ["Si", 0.1635, 0.831, 0.6017], ["Si", 0.0013, 0.0008, 0.6012], ["Si", 0.1649, 0.3399, 0.5985], ["Si", 0.3337, 0.6668, 0.6011], ["Si", 0.3327, 0.1665, 0.602], ["Si", 0.4984, 0.4995, 0.601], ["Si", 0.6653, 0.8324, 0.6015], ["Si", 0.5014, 0.0005, 0.6012], ["Si", 0.6658, 0.3305, 0.5953], ["Si", 0.83, 0.6641, 0.6009], ["Si", 0.8328, 0.165, 0.5955], ["C", 0.1655, 0.6654, 0.5867], ["C", 0.332, 0.9988, 0.5877], ["C", 0.1671, 0.1691, 0.5871], ["C", 0.3352, 0.5026, 0.5859], ["C", 0.4997, 0.8334, 0.587], ["C", 0.4983, 0.3325, 0.5866], ["C", 0.6651, 0.6662, 0.587], ["C", 0.833, 0.9974, 0.5864], ["C", 0.6646, 0.1633, 0.5839], ["C", 0.8309, 0.5009, 0.5841], ["C", 0.9984, 0.8322, 0.5871], ["C", 0.9975, 0.3323, 0.5832], ["Si", 0.1671, 0.6671, 0.5448], ["Si", 0.3328, 0.9996, 0.5457], ["Si", 0.167, 0.1668, 0.5453], ["Si", 0.3345, 0.501, 0.5448], ["Si", 0.4999, 0.8331, 0.5454], ["Si", 0.4988, 0.333, 0.5448], ["Si", 0.6662, 0.6667, 0.5453], ["Si", 0.8331, 0.9986, 0.5447], ["Si", 0.6654, 0.165, 0.5435], ["Si", 0.8329, 0.501, 0.5436], ["Si", 0.9997, 0.8332, 0.5454], ["Si", 0.9999, 0.333, 0.5431], ["C", 0.1667, 0.5, 0.5308], ["C", 0.3333, 0.8333, 0.5308], ["C", 0.1667, 1.0, 0.5308], ["C", 0.3333, 0.3333, 0.5308], ["C", 0.5, 0.6667, 0.5308], ["C", 0.5, 0.1667, 0.5308], ["C", 0.6667, 0.5, 0.5308], ["C", 0.8333, 0.8333, 0.5308], ["C", 0.6667, 1.0, 0.5308], ["C", 0.8333, 0.3333, 0.5308], ["C", 0.0, 0.6667, 0.5308], ["C", 0.0, 0.1667, 0.5308], ["Si", 0.1667, 0.5, 0.4894], ["Si", 0.3333, 0.8333, 0.4894], ["Si", 0.1667, 1.0, 0.4894], ["Si", 0.3333, 0.3333, 0.4894], ["Si", 0.5, 0.6667, 0.4894], ["Si", 0.5, 0.1667, 0.4894], ["Si", 0.6667, 0.5, 0.4894], ["Si", 0.8333, 0.8333, 0.4894], ["Si", 0.6667, 1.0, 0.4894], ["Si", 0.8333, 0.3333, 0.4894], ["Si", 0.0, 0.6667, 0.4894], ["Si", 0.0, 0.1667, 0.4894], ["C", 0.1667, 0.6667, 0.4756], ["C", 0.3333, 0.0, 0.4756], ["C", 0.1667, 0.1667, 0.4756], ["C", 0.3333, 0.5, 0.4756], ["C", 0.5, 0.8333, 0.4756], ["C", 0.5, 0.3333, 0.4756], ["C", 0.6667, 0.6667, 0.4756], ["C", 0.8333, 0.0, 0.4756], ["C", 0.6667, 0.1667, 0.4756], ["C", 0.8333, 0.5, 0.4756], ["C", 0.0, 0.8333, 0.4756], ["C", 0.0, 0.3333, 0.4756], ["Si", 0.1667, 0.6667, 0.4343], ["Si", 0.3333, 0.0, 0.4343], ["Si", 0.1667, 0.1667, 0.4343], ["Si", 0.3333, 0.5, 0.4343], ["Si", 0.5, 0.8333, 0.4343], ["Si", 0.5, 0.3333, 0.4343], ["Si", 0.6667, 0.6667, 0.4343], ["Si", 0.8333, 0.0, 0.4343], ["Si", 0.6667, 0.1667, 0.4343], ["Si", 0.8333, 0.5, 0.4343], ["Si", 0.0, 0.8333, 0.4343], ["Si", 0.0, 0.3333, 0.4343], ["C", 1.0, 0.5, 0.4207], ["C", 0.1667, 0.8333, 0.4207], ["C", 0.0, 0.0, 0.4207], ["C", 0.1667, 0.3333, 0.4207], ["C", 0.3333, 0.6667, 0.4207], ["C", 0.3333, 0.1667, 0.4207], ["C", 0.5, 0.5, 0.4207], ["C", 0.6667, 0.8333, 0.4207], ["C", 0.5, 1.0, 0.4207], ["C", 0.6667, 0.3333, 0.4207], ["C", 0.8333, 0.6667, 0.4207], ["C", 0.8333, 0.1667, 0.4207], ["Si", 1.0, 0.5, 0.3792], ["Si", 0.1667, 0.8333, 0.3792], ["Si", 0.0, 0.0, 0.3792], ["Si", 0.1667, 0.3333, 0.3792], ["Si", 0.3333, 0.6667, 0.3792], ["Si", 0.3333, 0.1667, 0.3792], ["Si", 0.5, 0.5, 0.3792], ["Si", 0.6667, 0.8333, 0.3792], ["Si", 0.5, 1.0, 0.3792], ["Si", 0.6667, 0.3333, 0.3792], ["Si", 0.8333, 0.6667, 0.3792], ["Si", 0.8333, 0.1667, 0.3792], ["C", 0.1667, 0.6667, 0.3654], ["C", 0.3333, 0.0, 0.3654], ["C", 0.1667, 0.1667, 0.3654], ["C", 0.3333, 0.5, 0.3654], ["C", 0.5, 0.8333, 0.3654], ["C", 0.5, 0.3333, 0.3654], ["C", 0.6667, 0.6667, 0.3654], ["C", 0.8333, 0.0, 0.3654], ["C", 0.6667, 0.1667, 0.3654], ["C", 0.8333, 0.5, 0.3654], ["C", 0.0, 0.8333, 0.3654], ["C", 0.0, 0.3333, 0.3654], ["H", 0.1667, 0.6667, 0.342], ["H", 0.3333, 0.0, 0.342], ["H", 0.1667, 0.1667, 0.342], ["H", 0.3333, 0.5, 0.342], ["H", 0.5, 0.8333, 0.342], ["H", 0.5, 0.3333, 0.342], ["H", 0.6667, 0.6667, 0.342], ["H", 0.8333, 0.0, 0.342], ["H", 0.6667, 0.1667, 0.342], ["H", 0.8333, 0.5, 0.342], ["H", 0.0, 0.8333, 0.342], ["H", 0.0, 0.3333, 0.342], ["Si", 0.9987, 0.5006, 0.0004], ["Si", 0.1696, 0.8337, 0.9965], ["Si", 0.0027, 0.0018, 0.0015], ["Si", 0.1675, 0.3321, 0.0018], ["Si", 0.3343, 0.6678, 0.9978], ["Si", 0.3327, 0.165, 0.0016], ["Si", 0.4972, 0.4981, 0.9987], ["Si", 0.6674, 0.8271, 0.9974], ["Si", 0.5049, 0.0027, 0.0003], ["Si", 0.6662, 0.3343, 0.004], ["Si", 0.8367, 0.6722, 0.0001], ["Si", 0.8318, 0.1684, 0.001], ["C", 0.1664, 0.6663, 0.0122], ["C", 0.3344, 0.9991, 0.0132], ["C", 0.1675, 0.1669, 0.0155], ["C", 0.3329, 0.5008, 0.0132], ["C", 0.5031, 0.8323, 0.0123], ["C", 0.4984, 0.333, 0.014], ["C", 0.6661, 0.6642, 0.0131], ["C", 0.8317, 0.9993, 0.012], ["C", 0.669, 0.1686, 0.0155], ["C", 0.8351, 0.5042, 0.0142], ["C", 0.0039, 0.8357, 0.0133], ["C", 0.0004, 0.3339, 0.0136], ["Si", 0.1666, 0.6667, 0.0542], ["Si", 0.3329, 0.9991, 0.0546], ["Si", 0.1669, 0.1665, 0.056], ["Si", 0.3335, 0.5007, 0.0547], ["Si", 0.5007, 0.8324, 0.0542], ["Si", 0.4993, 0.3333, 0.0554], ["Si", 0.666, 0.6662, 0.0546], ["Si", 0.8321, 0.9993, 0.0546], ["Si", 0.6669, 0.1664, 0.056], ["Si", 0.8343, 0.5017, 0.0555], ["Si", 0.0014, 0.8338, 0.0547], ["Si", 0.0003, 0.3338, 0.0553], ["C", 0.1667, 0.5, 0.0687], ["C", 0.3333, 0.8333, 0.0687], ["C", 0.1667, 1.0, 0.0687], ["C", 0.3333, 0.3333, 0.0687], ["C", 0.5, 0.6667, 0.0687], ["C", 0.5, 0.1667, 0.0687], ["C", 0.6667, 0.5, 0.0687], ["C", 0.8333, 0.8333, 0.0687], ["C", 0.6667, 1.0, 0.0687], ["C", 0.8333, 0.3333, 0.0687], ["C", 0.0, 0.6667, 0.0687], ["C", 0.0, 0.1667, 0.0687], ["Si", 0.1667, 0.5, 0.1102], ["Si", 0.3333, 0.8333, 0.1102], ["Si", 0.1667, 1.0, 0.1102], ["Si", 0.3333, 0.3333, 0.1102], ["Si", 0.5, 0.6667, 0.1102], ["Si", 0.5, 0.1667, 0.1102], ["Si", 0.6667, 0.5, 0.1102], ["Si", 0.8333, 0.8333, 0.1102], ["Si", 0.6667, 1.0, 0.1102], ["Si", 0.8333, 0.3333, 0.1102], ["Si", 0.0, 0.6667, 0.1102], ["Si", 0.0, 0.1667, 0.1102], ["C", 0.1667, 0.6667, 0.124], ["C", 0.3333, 0.0, 0.124], ["C", 0.1667, 0.1667, 0.124], ["C", 0.3333, 0.5, 0.124], ["C", 0.5, 0.8333, 0.124], ["C", 0.5, 0.3333, 0.124], ["C", 0.6667, 0.6667, 0.124], ["C", 0.8333, 0.0, 0.124], ["C", 0.6667, 0.1667, 0.124], ["C", 0.8333, 0.5, 0.124], ["C", 0.0, 0.8333, 0.124], ["C", 0.0, 0.3333, 0.124], ["Si", 0.1667, 0.6667, 0.1653], ["Si", 0.3333, 0.0, 0.1653], ["Si", 0.1667, 0.1667, 0.1653], ["Si", 0.3333, 0.5, 0.1653], ["Si", 0.5, 0.8333, 0.1653], ["Si", 0.5, 0.3333, 0.1653], ["Si", 0.6667, 0.6667, 0.1653], ["Si", 0.8333, 0.0, 0.1653], ["Si", 0.6667, 0.1667, 0.1653], ["Si", 0.8333, 0.5, 0.1653], ["Si", 0.0, 0.8333, 0.1653], ["Si", 0.0, 0.3333, 0.1653], ["C", 1.0, 0.5, 0.1789], ["C", 0.1667, 0.8333, 0.1789], ["C", 0.0, 0.0, 0.1789], ["C", 0.1667, 0.3333, 0.1789], ["C", 0.3333, 0.6667, 0.1789], ["C", 0.3333, 0.1667, 0.1789], ["C", 0.5, 0.5, 0.1789], ["C", 0.6667, 0.8333, 0.1789], ["C", 0.5, 1.0, 0.1789], ["C", 0.6667, 0.3333, 0.1789], ["C", 0.8333, 0.6667, 0.1789], ["C", 0.8333, 0.1667, 0.1789], ["Si", 1.0, 0.5, 0.2204], ["Si", 0.1667, 0.8333, 0.2204], ["Si", 0.0, 0.0, 0.2204], ["Si", 0.1667, 0.3333, 0.2204], ["Si", 0.3333, 0.6667, 0.2204], ["Si", 0.3333, 0.1667, 0.2204], ["Si", 0.5, 0.5, 0.2204], ["Si", 0.6667, 0.8333, 0.2204], ["Si", 0.5, 1.0, 0.2204], ["Si", 0.6667, 0.3333, 0.2204], ["Si", 0.8333, 0.6667, 0.2204], ["Si", 0.8333, 0.1667, 0.2204], ["C", 0.1667, 0.6667, 0.2341], ["C", 0.3333, 0.0, 0.2341], ["C", 0.1667, 0.1667, 0.2341], ["C", 0.3333, 0.5, 0.2341], ["C", 0.5, 0.8333, 0.2341], ["C", 0.5, 0.3333, 0.2341], ["C", 0.6667, 0.6667, 0.2341], ["C", 0.8333, 0.0, 0.2341], ["C", 0.6667, 0.1667, 0.2341], ["C", 0.8333, 0.5, 0.2341], ["C", 0.0, 0.8333, 0.2341], ["C", 0.0, 0.3333, 0.2341], ["H", 0.1667, 0.6667, 0.2576], ["H", 0.3333, 0.0, 0.2576], ["H", 0.1667, 0.1667, 0.2576], ["H", 0.3333, 0.5, 0.2576], ["H", 0.5, 0.8333, 0.2576], ["H", 0.5, 0.3333, 0.2576], ["H", 0.6667, 0.6667, 0.2576], ["H", 0.8333, 0.0, 0.2576], ["H", 0.6667, 0.1667, 0.2576], ["H", 0.8333, 0.5, 0.2576], ["H", 0.0, 0.8333, 0.2576], ["H", 0.0, 0.3333, 0.2576], ["La", 0.1731, 0.3581, 0.7925], ["O", 0.0055, 0.0039, 0.6369], ["O", 0.7161, 0.6159, 0.9165], ["La", 0.3717, 0.2367, 0.7356], ["O", 0.0115, 0.9764, 0.8436], ["La", 0.7669, 0.316, 0.7336], ["O", 0.1645, 0.1744, 0.9176], ["O", 0.1779, 0.8326, 0.9614], ["O", 0.9961, 0.4894, 0.8601], ["O", 0.2768, 0.6042, 0.7493], ["O", 0.678, 0.3361, 0.9679], ["O", 0.9573, 0.3413, 0.7969], ["Si", 0.813, 0.3321, 0.952], ["O", 0.4251, 0.1258, 0.9076], ["La", 0.6237, 0.4206, 0.6725], ["O", 0.3943, 0.6277, 0.8186], ["O", 0.4648, 0.8552, 0.6947], ["O", 0.594, 0.7343, 0.7749], ["O", 0.6862, 0.3226, 0.6314], ["O", 0.725, 0.0778, 0.7427], ["O", 0.2511, 0.4939, 0.6933], ["La", 0.0861, 0.7095, 0.7467], ["O", 0.815, 0.317, 0.6788], ["O", 0.3357, 0.6691, 0.9625], ["O", 0.3146, 0.9389, 0.7623], ["O", 0.8291, 0.1944, 0.964], ["La", 0.5984, 0.1594, 0.8715], ["La", 0.2345, 0.7201, 0.8439], ["La", 0.9307, 0.0475, 0.7353], ["O", 0.332, 0.6693, 0.637], ["La", 0.8059, 0.0927, 0.8145], ["O", 0.4966, 0.4968, 0.6371], ["La", 0.8516, 0.4779, 0.8122], ["O", 0.9646, 0.4702, 0.6318], ["O", 0.7121, 0.5417, 0.8459], ["La", 0.3463, 0.9959, 0.6737], ["O", 0.2817, 0.2018, 0.7879], ["La", 0.1647, 0.225, 0.6673], ["O", 0.7294, 0.8175, 0.7034], ["La", 0.8307, 0.7707, 0.8659], ["O", 0.1643, 0.3721, 0.8492], ["O", 0.5178, 0.0133, 0.6367], ["La", 0.7098, 0.6399, 0.741], ["O", 0.0209, 0.0251, 0.9655], ["La", 0.3885, 0.8994, 0.9283], ["O", 0.2011, 0.0798, 0.701], ["La", 0.464, 0.462, 0.8467], ["La", 0.0096, 0.6027, 0.9095], ["O", 0.4201, 0.235, 0.8478], ["O", 0.0499, 0.3671, 0.9039], ["O", 0.3359, 0.1705, 0.6381], ["O", 0.5265, 0.0195, 0.9658], ["La", 0.2181, 0.0583, 0.8751], ["La", 0.2855, 0.4982, 0.9243], ["O", 0.8495, 0.5382, 0.7628], ["La", 0.0835, 0.9553, 0.7965], ["O", 0.8349, 0.1832, 0.6321], ["O", 0.9655, 0.475, 0.9635], ["La", 0.9398, 0.8166, 0.6738], ["La", 0.8525, 0.0943, 0.9144], ["O", 0.0341, 0.476, 0.7219], ["O", 0.6864, 0.8119, 0.961], ["O", 0.3143, 0.1711, 0.9651], ["O", 0.4863, 0.4869, 0.9634], ["O", 0.9835, 0.1011, 0.786], ["O", 0.535, 0.9123, 0.8021], ["O", 0.5294, 0.2061, 0.7018], ["Si", 0.0274, 0.3559, 0.8679], ["O", 0.6744, 0.8076, 0.8318], ["O", 0.4305, 0.4549, 0.8951], ["O", 0.1522, 0.3633, 0.6329], ["O", 0.2515, 0.675, 0.9003], ["O", 0.5042, 0.4731, 0.7102], ["O", 0.1337, 0.7807, 0.697], ["Si", 0.5484, 0.7657, 0.8071], ["O", 0.8233, 0.6491, 0.6367], ["Si", 0.166, 0.1619, 0.9519], ["O", 0.5749, 0.2823, 0.7646], ["La", 0.4861, 0.8684, 0.7464], ["O", 0.957, 0.8476, 0.7525], ["O", 0.8792, 0.1949, 0.8647], ["La", 0.4909, 0.6553, 0.6738], ["O", 0.6798, 0.2188, 0.8237], ["O", 0.163, 0.3076, 0.9653], ["O", 0.8129, 0.587, 0.7005], ["La", 0.1297, 0.6046, 0.6691], ["La", 0.5353, 0.3645, 0.9268], ["O", 0.3607, 0.9593, 0.852], ["Si", 0.8283, 0.322, 0.6446], ["O", 0.6221, 0.9975, 0.9017], ["La", 0.7055, 0.0148, 0.6737], ["O", 0.7801, 0.3354, 0.9182], ["O", 0.8477, 0.6917, 0.9642], ["O", 0.8625, 0.8833, 0.9168], ["O", 0.6673, 0.8353, 0.6376], ["O", 0.0618, 0.7898, 0.8819], ["La", 0.4542, 0.1168, 0.8012], ["O", 0.1619, 0.3182, 0.7394], ["Si", 0.7736, 0.7493, 0.9396], ["Si", 0.184, 0.4713, 0.7265], ["O", 0.9403, 0.1187, 0.6889], ["O", 0.0745, 0.72, 0.8095], ["O", 0.1565, 0.8198, 0.6377]]}, "definitions": "The barrier for holes is the channel's valence edge less the insulator's, and that for electrons is the insulator's conduction edge less the channel's. By our own rule, the glass's valence edge passes over one filled level for every 20 anions, which in oxides usually puts it 0.2 to 0.7 eV under the highest, and with nitrogen can put it further. Its conduction edge passes over up to as many empty levels that are spread over fewer than ten atoms.", "run_times": ["r²SCAN and HSE06 on the channel's crystal (8 atoms): 8 s on 16 vCPUs (Intel Xeon).", "melt, quench and vibrations of the glass with PET-MAD, 6 runs (91 atoms): 763 to 1,144 s each on 4 vCPUs (Intel Xeon).", "r²SCAN relaxation of the glass in the DFT code, 6 runs (91 atoms): 180 to 575 s each on 16 vCPUs (AMD EPYC, Intel Xeon).", "levels of the glass in the DFT code, once with HSE06 and twice with dielectric-dependent PBE0, 6 runs (91 atoms): 192 to 446 s each on 16 vCPUs (AMD EPYC, Intel Xeon).", "melt and quench of the insulator on the channel with PET-MAD, 10 runs (271 atoms): 751 to 9,684 s each on 16 vCPUs (AMD EPYC, Intel Xeon).", "r²SCAN relaxation of the stack in the DFT code, 10 runs (367 atoms): 260 to 487 s each on 16 vCPUs (AMD EPYC)."]}